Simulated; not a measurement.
{"formula": "La2Rh4Ge3Sb", "space_group": "P-4m2", "property": "plasma frequency and Fermi velocity", "method": {"name": "r²SCAN", "program": "The DFT code and BoltzTraP2 26.3.1", "known_error": "In our tests on 28 metals, its plasma frequencies missed the measured ones by 13% in the median and were mostly too high, most of all in the magnets Fe and FeSn, at 1.7 and 2.6 times the measured."}, "notes": ["BoltzTraP2 interpolated the bands from 126 irreducible k-points. The sums over the Fermi surface are at 300 K, without spin–orbit coupling. The plasma frequency is Drude's, unscreened. All electrons are taken to have one mean free path λ, which isn't calculated. Correlations that make electrons heavier are left out."], "values": {"plasma_frequency_eV": 3.84, "rms_fermi_velocity_1e5_m_per_s": 4.82, "resistivity_times_mean_free_path_1e-16_ohm_m2": 16.4, "lowest_plasma_frequency_eV": 2.23, "highest_plasma_frequency_eV": 4.43, "resistivity_times_mean_free_path_along_best_axis_1e-16_ohm_m2": 12.4, "resistivity_times_mean_free_path_along_worst_axis_1e-16_ohm_m2": 47.0}, "structure": {"cell": {"a": 4.355, "c": 10.202}, "sites": [["La", "2g", 0, 0.5, 0.2485], ["Rh", "1a", 0, 0, 0], ["Rh", "1b", 0.5, 0.5, 0], ["Rh", "2g", 0, 0.5, 0.634], ["Ge", "1c", 0.5, 0.5, 0.5], ["Ge", "2g", 0, 0.5, 0.8761], ["Sb", "1d", 0, 0, 0.5]], "relaxed_in": "r²SCAN", "starting_structure": "a calculated one from the Alexandria database"}, "ground_state": {"method": "r²SCAN", "program": "dft", "energy_above_hull_meV_per_atom": 57, "magnetic_order": "none"}, "notes_on_the_results": {"notes": ["The plasma frequency is 4.43 eV in the ab plane and 2.23 along c, with a root mean square of 3.84. On their own k-mesh, these sums have 0.47 states per eV and atom at the Fermi level.", "The resistivity times λ is 12.4 × 10⁻¹⁶ Ω m² in the ab plane and 47.0 along c, with a harmonic mean of 16.4."]}, "run_times": {"this_property": ["r²SCAN single point with band energies (10 atoms, 256 k-points, bands at 50 k-points): 26 s on 4 vCPUs (AMD EPYC).", "r²SCAN single point with band energies, 2 runs (10 atoms, 256 k-points): 18 s (bands at 126 k-points) and 35 s (bands at 320 k-points) on 16 vCPUs (AMD EPYC).", "BoltzTraP2, band interpolation and Boltzmann transport, 2 runs (10 atoms, 8 bands): 3 s (50 irreducible k-points) and 4 s (126 irreducible k-points) on 4 vCPUs (Intel Xeon).", "Together these used 16 vCPU-minutes."]}}